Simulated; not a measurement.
{"conductor": "IrAl (CsCl type)", "boundary": "Σ3 (22-1)/(001)[1-10] asymmetric tilt boundary", "disorientation_deg": 60.0, "series": ["The resistance of grain boundaries in IrAl (CsCl type): the misorientation of the (111) twin, on other planes through [1-10]", "The resistance of the Σ3 (22-1)/(001)[1-10] asymmetric tilt boundary in cubic conductors"], "method": "Landauer transmission at zero bias between two semi-infinite perfect crystals, from plane-wave PAW DFT in our DFT code, in r²SCAN, PBEsol, LAK (the meta-GGA of Lebeda, Aschebrock and Kümmel) and PBEsol+SOC (with spin–orbit coupling), all on one structure. The junction's potential comes from a slab of 206 atoms, with about 15 Å or more of each crystal, k-points that span 38 Å or more, a Gaussian smearing of 0.1 eV and no search for lower electronic states. In r²SCAN, PBEsol and PBEsol+SOC the program then solved that slab again with Fermi–Dirac occupations at 300 K, on k-points that it chose for an error of 1% in the resistance (60 inequivalent ones in r²SCAN, where the table of runs counts the first run's). Each crystal's potential comes from a bulk run of its own. The plane waves fade out smoothly around 570 eV in r²SCAN, 330 eV in PBEsol, 570 eV in LAK and 330 eV in PBEsol+SOC. The conductance per area, G, is averaged over the electrons' energies at 300 K, with the atoms at rest, and is summed over 1,525 inequivalent k-points in r²SCAN, which the program refined. With G₁ and G₂ the perfect crystals' ballistic conductances, the specific resistance is 1/G − (1/G₁ + 1/G₂)/2, a formula that takes the arriving electrons' directions to be randomised. 1 fΩ m² is 10⁻¹⁵ Ω m². In LAK we left out the program's second self-consistent run, at 300 K and on refined k-points.", "structure_found_by": "The clean boundary is flat, ordered and at 0 K. 2,049 trials on interatomic potentials, ranked by the learned potential PET-MAD, proposed its forms, at the crystal's own composition. r²SCAN relaxed the best in a periodic bicrystal, whose boundaries are about 15 Å apart, and this is the lowest that ended soundly, or the simplest that ties with it. It was then set between two perfect crystals at r²SCAN's lattice, which were held at the offset of that bicrystal's grains, and r²SCAN relaxed the 22 Å between them again, in a slab with about 7 Å or more of each.", "tests": "On 15 ordered grain boundaries in 11 conductors, 25 Å of each crystal in the slab changed the resistance by at most 0.5%. Relaxing a region about 10 Å thicker around each of those boundaries changed its resistance by at most 2%. As a second code, SIESTA with TBtrans repeated 200 of our smaller ordered boundaries in PBEsol, on the same structures and by the same formula. Of those, 95 had a guest, and 183 were drawn at random. It gave no result on 2 more. Our DFT code's whole resistance differed from SIESTA's by a median 1.3%, and by at most 20%.", "lab_check": "We found no usable measurement of the resistance of a boundary or fault in such a compound. On elemental metals' clean boundaries this method missed its lab check, as in earlier studies, since real polycrystals resisted up to several times as much.", "doubts": ["Some of these results are doubtful; see the notes after them."], "results": {"r²SCAN": {"specific_resistance_fOhm_m2": 9.6, "conductance_per_fOhm_m2": 0.07839, "perfect_crystal's_ballistic_conductance_per_fOhm_m2": {"lower grain": 0.309, "upper grain": 0.325}, "percent_of_channels_reflected": {"lower grain": 74.6, "upper grain": 75.9}, "percent_that_must_reflect_for_want_of_a_channel_at_the_same_wavevector_of_this_cell": {"lower grain": 12.0, "upper grain": 16.0}, "program's_estimate_of_the_k_sum's_error_in_the_conductance_percent": 0.8}, "PBEsol": {"specific_resistance_fOhm_m2": 8.38, "conductance_per_fOhm_m2": 0.08789, "perfect_crystal's_ballistic_conductance_per_fOhm_m2": {"lower grain": 0.325, "upper grain": 0.343}, "percent_of_channels_reflected": {"lower grain": 73.0, "upper grain": 74.4}, "percent_that_must_reflect_for_want_of_a_channel_at_the_same_wavevector_of_this_cell": {"lower grain": 11.0, "upper grain": 16.0}, "program's_estimate_of_the_k_sum's_error_in_the_conductance_percent": 0.8}, "LAK": {"specific_resistance_fOhm_m2": 12.2, "conductance_per_fOhm_m2": 0.06374, "perfect_crystal's_ballistic_conductance_per_fOhm_m2": {"lower grain": 0.283, "upper grain": 0.291}, "percent_of_channels_reflected": {"lower grain": 77.4, "upper grain": 78.1}, "percent_that_must_reflect_for_want_of_a_channel_at_the_same_wavevector_of_this_cell": {"lower grain": 16.0, "upper grain": 18.0}, "program's_estimate_of_the_k_sum's_error_in_the_conductance_percent": 1.0}, "PBEsol+SOC": {"specific_resistance_fOhm_m2": 9.4, "conductance_per_fOhm_m2": 0.07946, "perfect_crystal's_ballistic_conductance_per_fOhm_m2": {"lower grain": 0.306, "upper grain": 0.322}, "percent_of_channels_reflected": {"lower grain": 74.1, "upper grain": 75.3}, "percent_that_must_reflect_for_want_of_a_channel_at_the_same_wavevector_of_this_cell": {"lower grain": 10.0, "upper grain": 14.0}, "program's_estimate_of_the_k_sum's_error_in_the_conductance_percent": 0.8}}, "range_across_methods_as_percent_of_their_mean": 38.6, "resistivity_that_one_such_boundary_across_a_line_every_10_nm_would_add_uOhm_cm": {"r²SCAN": 96.0, "PBEsol": 83.8, "LAK": 122, "PBEsol+SOC": 94.0}, "copper_calculated_likewise": {"boundary": "Σ5 (210)[001] symmetric tilt boundary", "specific_resistance_fOhm_m2": {"r²SCAN": 0.142, "PBEsol": 0.14, "LAK": 0.146}, "this_boundary's_over_that": {"r²SCAN": 68, "PBEsol": 60, "LAK": 84}}, "the_boundary": {"about": "In r²SCAN, for the clean boundary in the periodic bicrystal. A bond joins unlike atoms within 3.24 Å. An atom is disturbed if its neighbours lie, as a root mean square, over a tenth of the shortest bond from their places in either grain.", "lattice_constants_A": [2.994, 2.994, 2.994], "energy_J_m2": 1.047, "excess_volume_A3_per_A2": 0.41, "repeat's_area_A2": 53.8, "the_boundary's_plane_is": "no mirror or glide plane", "disturbed_atoms_per_nm2": 42.8, "net_bonds_missing_per_nm2": 18.6, "shortest_distances_A": {"bicrystal": {"Al–Al": 2.65, "Al–Ir": 2.46, "Ir–Ir": 2.72}, "bulk": {"Al–Al": 2.99, "Al–Ir": 2.59, "Ir–Ir": 2.99}}}, "its_electrons": {"method": "r²SCAN", "percent_reflected_at_0.15_eV_below_the_Fermi_level_at_it_and_0.15_eV_above": [73, 75, 80], "least_and_most_Bader_charge_e": {"between_the_crystals": {"Ir": [-3.25, -1.63], "Al": [2.06, 2.33]}, "in_the_lower_crystal": {"Al": 2.33, "Ir": -2.32}}}, "structure": {"repeat_in_the_plane_A": [[8.4672, 0.0, 0.0], [2.1168, 6.3504, 0.0]], "lower_crystal": {"fills_the_heights_below_A": 4.5, "vectors_A": [[4.2336, 0.0, 0.0], [2.1168, 6.3504, 0.0], [0.0, 2.8224, 0.9979]], "atoms_A": [["Ir", 5.292, 3.175, 7.743], ["Al", 5.292, 1.058, 9.24]]}, "atoms_between_A": [["Ir", 7.41, 1.055, 4.753], ["Ir", 3.174, 1.055, 4.752], ["Al", 1.059, 2.465, 5.24], ["Al", 5.292, 2.465, 5.241], ["Ir", 7.408, 3.876, 5.741], ["Ir", 3.176, 3.876, 5.741], ["Al", 9.525, 5.288, 6.245], ["Al", 5.294, 5.286, 6.245], ["Ir", 5.292, 0.35, 6.734], ["Ir", 1.06, 0.346, 6.739], ["Al", 7.408, 1.757, 7.247], ["Al", 3.177, 1.754, 7.243], ["Ir", 5.291, 3.167, 7.727], ["Ir", 1.06, 3.167, 7.72], ["Al", 3.176, 4.58, 8.243], ["Al", 7.411, 4.577, 8.242], ["Ir", 9.518, 5.99, 8.717], ["Ir", 5.303, 5.988, 8.718], ["Al", 1.056, 1.048, 9.248], ["Al", 5.296, 1.051, 9.263], ["Ir", 3.168, 2.456, 9.705], ["Ir", 7.416, 2.461, 9.706], ["Al", 9.53, 3.868, 10.239], ["Al", 5.292, 3.864, 10.25], ["Ir", 3.173, 5.285, 10.684], ["Ir", 7.418, 5.268, 10.703], ["Al", 3.176, 0.313, 11.247], ["Al", 7.408, 0.334, 11.266], ["Ir", 5.3, 1.751, 11.673], ["Ir", 1.044, 1.754, 11.694], ["Al", 3.202, 3.161, 12.211], ["Al", 7.395, 3.181, 12.278], ["Ir", 9.514, 4.553, 12.691], ["Ir", 5.318, 4.563, 12.696], ["Al", 7.411, 5.888, 13.257], ["Al", 3.156, 5.98, 13.293], ["Ir", 3.2, 1.055, 13.631], ["Ir", 7.369, 1.137, 13.701], ["Al", 1.128, 2.264, 14.352], ["Ir", 3.188, 3.782, 14.59], ["Al", 7.201, 3.385, 15.058], ["Al", 5.178, 1.449, 15.091], ["Al", 9.555, 5.371, 15.131], ["Al", 5.155, 5.417, 15.143], ["Ir", 7.333, 5.465, 16.55], ["Ir", 3.084, 1.238, 16.604], ["Ir", 7.309, 1.212, 16.607], ["Ir", 9.452, 3.333, 16.616], ["Ir", 5.158, 3.384, 16.658], ["Ir", 3.094, 5.438, 16.744], ["Al", 0.962, 1.238, 18.036], ["Al", 5.2, 1.237, 18.042], ["Al", 7.325, 3.363, 18.042], ["Al", 9.42, 5.473, 18.082], ["Al", 3.062, 3.347, 18.088], ["Al", 5.231, 5.524, 18.088], ["Ir", 7.314, 1.257, 19.609], ["Ir", 3.087, 1.262, 19.621], ["Ir", 5.208, 3.374, 19.627], ["Ir", 7.32, 5.491, 19.627], ["Ir", 9.426, 3.368, 19.635], ["Ir", 3.085, 5.501, 19.654], ["Al", 5.204, 1.257, 21.086], ["Al", 0.965, 1.255, 21.091], ["Al", 3.087, 3.379, 21.091], ["Al", 7.315, 3.372, 21.092], ["Al", 9.437, 5.489, 21.094], ["Al", 5.201, 5.487, 21.095], ["Ir", 3.087, 1.258, 22.609], ["Ir", 7.316, 1.256, 22.609], ["Ir", 5.203, 3.372, 22.617], ["Ir", 9.434, 3.371, 22.62], ["Ir", 7.319, 5.49, 22.621], ["Ir", 3.085, 5.489, 22.625], ["Al", 9.435, 5.49, 24.104], ["Al", 3.085, 3.373, 24.103], ["Al", 5.202, 1.256, 24.102], ["Al", 7.319, 3.374, 24.103], ["Al", 0.969, 1.256, 24.102], ["Al", 5.203, 5.49, 24.103], ["Ir", 7.319, 1.257, 25.603], ["Ir", 3.085, 5.491, 25.607], ["Ir", 5.203, 3.373, 25.605], ["Ir", 7.319, 5.491, 25.609], ["Ir", 9.435, 3.373, 25.607], ["Ir", 3.086, 1.257, 25.603]], "upper_crystal": {"fills_the_heights_above_A": 26.363, "vectors_A": [[-2.1168, -2.1168, 0.0], [2.1168, -2.1168, 0.0], [0.0, 0.0, 2.9936]], "atoms_A": [["Ir", 7.319, 1.257, 22.621], ["Al", 7.319, -0.86, 24.118]]}}, "notes_on_the_results": {"doubts": ["In r²SCAN and PBEsol+SOC: the program didn't reach its target for the k-points.", "In the transmission's longer slab r²SCAN leaves a force of 0.17 eV/Å on a relaxed atom."]}, "run_times": ["r²SCAN relaxation between two leads, in our DFT code (144 atoms): 22 s on one H200.", "transmission in our DFT code, with no result as it passed its time limit, 2 runs: 7,204 s each on one H200.", "r²SCAN transmission in our DFT code (206 atoms): 33,045 s on 32 vCPUs (AMD EPYC).", "PBEsol transmission in our DFT code (206 atoms): 3,390 s on one H200.", "transmission in our DFT code, with no result as it passed its time limit: 36,004 s on 32 vCPUs (Intel Xeon).", "LAK transmission in our DFT code (206 atoms): 549 s on one H200.", "PBEsol+SOC transmission in our DFT code (206 atoms): 5,110 s on one H200."]}